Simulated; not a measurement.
{"formula": "Cs2Cr(NO3)5", "space_group": "P3_221", "property": "magnetic ground state among collinear orders", "method": {"name": "r²SCAN+U (U = 1 eV on Cr)", "program": "dft", "known_error": "On oxides and halides with a U in our tests, it told rightly whether a magnet has a net moment or is an antiferromagnet in 158 of 184, missed measured ordered moments by 0.3 μB on average, and gave an order to 10 of 11 that really have none. Its competing phases and elements may have used any of our builds. Put on one zero, their energies agreed within 0.13 meV per atom in nine of ten, but about one magnetic run in fifty ended in another state."}, "notes": ["The moments are spins alone, and a site's is that within a sphere whose radius is about 0.4 of its atom's shortest bond.", "In our tests on oxides, the gap in r²SCAN with a U missed measured ones by 0.5 eV on average, and was about as often too wide as too narrow."], "caution": "Some of these results are doubtful; see the notes after them.", "structure": {"cell": {"a": 11.135, "c": 10.034}, "sites": [["Cs", "3a", 0.2961, 0, "2/3"], ["Cs", "3b", 0.4625, 0, "1/6"], ["Cr", "3a", 0.6914, 0, "2/3"], ["N", "3a", 0.9114, 0, "2/3"], ["N", "6c", 0.0923, 0.7482, 0.057], ["N", "6c", 0.244, 0.6846, 0.4222], ["O", "3a", 0.0192, 0, "2/3"], ["O", "6c", 0.0313, 0.7019, 0.6349], ["O", "6c", 0.0886, 0.8921, 0.3976], ["O", "6c", 0.1101, 0.61, 0.4003], ["O", "6c", 0.1319, 0.771, 0.1821], ["O", "6c", 0.1881, 0.4865, 0.0906], ["O", "6c", 0.1829, 0.8063, 0.9729], ["O", "6c", 0.3053, 0.6208, 0.4399]], "relaxed_in": "r²SCAN+U (U = 1 eV on Cr)", "starting_structure": "a measured one from the Crystallography Open Database"}, "values": {"magnetic_order": "ferromagnetic", "kind_of_order_is_decided_in_this_method": false, "net_moment_μB_per_formula_unit": 3.0, "magnetisation_T": 0.097, "site_moments_μB": {"Cr": 2.45}}, "ground_state": {"method": "r²SCAN+U", "program": "dft", "energy_above_hull_meV_per_atom": 0}, "notes_on_the_results": {"notes": ["The lowest orders that were compared lie within 1 meV per magnetic atom of each other, so in this method the crystal would order only below about 10 K, if at all, unless other pairs of spins couple more strongly.", "The magnetic order is undecided, since the lowest states are too close to rank with confidence. One of them has opposed spins and no net moment, and the values are for another.", "This is the lowest state found from six collinear starts. With the full k-points, and relaxed only where that promised a gain, the best other state, in which the share of Cr–Cr pairs that are opposed is all at 6.83 Å and 1/3 at 7.47 Å, lies within 0.1 meV per Cr of it. The gap depends on the order: in r²SCAN+U and on the same k-points, another state, with opposed spins and no net moment, has a gap that is 0.06 eV wider."]}}